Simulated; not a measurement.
{"material": "amorphous Si₀.₉Ga₀.₁O₁.₄₂N₀.₃₅ on Si", "family": "amorphous insulators on silicon, germanium and other cubic channels", "design": {"channel": "Si", "host": "Si", "guest": "Ga", "share": 0.1, "nitrogen": 0.2}, "what": "one periodic stack of amorphous Si₀.₉Ga₀.₁O₁.₄₂N₀.₃₅ and Si(001), with two interfaces", "formula": "Ga5N21O82Si133", "method": "A stack is periodic, with two abrupt interfaces on Si(001), and has no native oxide, interlayer, hydrogen or fixed charge. The insulator has just enough extra anions to take the electrons of the faces' cut bonds. The insulator was melted and quenched between the faces by the learned potential PET-MAD, with every mass set to 25 u, under restraints that keep the channel whole, its back bonds free of anions, the anions apart and the film unpolarised. Then r²SCAN relaxed it for up to about eight steps at one k-point, with the channel's inner planes held, and lined up the two sides by the potentials at their atoms. The insulator's edges are medians over 5 cells of the glass alone, which PET-MAD quenched and r²SCAN relaxed. They are from PBE0 with 1/ε∞ of exact exchange, in one snapshot of PET-MAD's zero-point and 300 K vibrations. The channel's edges are HSE06's at r²SCAN's lattice, with the valence edge raised as spin–orbit coupling raises r²SCAN's. The code is our DFT code, but for the channel's lattice and spin–orbit shift and the glass's ε∞, which are VASP's.", "check_against_measurements": {"summary": "This method failed its check, against internal photoemission from one group on 12 channels and photoemission from seven groups on silicon. Between channels, a change in the insulator's conduction edge over the channel's valence edge was 0.68 eV off (root mean square), where 0.5 was allowed and predicting no change gives 0.70. A change of insulator was 0.69 eV off for electrons, against 0.64, and 0.87 for holes, against 0.92. Without silica, both were about twice as far off as predicting no change. Against internal photoemission, the conduction edges of insulators other than silica lay 0.5 eV too low on silicon, on average, and 0.5 eV too high on germanium. Barriers for holes were 0.7 eV too high on average, and Al₂O₃'s and HfO₂'s on silicon 0.9 to 2.3 eV too high. Nine of the alloy channels weren't compared, SiGe among them. The channel's gap, which the barrier for electrons subtracts, is unchecked, as are the density, the permittivity and the bonds.", "properties": {}}, "caveats": ["The potential feels no long-range field, and it sets where the ions near the interface end up, and so the interface's dipole. Melting eight pairs again in r²SCAN moved their mean barriers by up to 0.7 eV, and the standard errors leave that out.", "A stack has a gap if r²SCAN gives it over 0.3 eV at its one k-point. The others are averaged in, and the mean is unsound if they are the majority.", "By our own rule, a cell is partly crystallised if its cations' strongest Bragg peak is over half a perfect crystal's. Glassy ones have 0.15 to 0.4 of it, and some lie between.", "The hybrid's gaps of these glasses can miss those of real films by about 2 eV either way. Silica's is 9.9 eV against a measured 8.9 (Afanas'ev and Stesmans, 2000)."], "against_photoemission": "This very pair wasn't compared. In the check's SiO₂ on Si, the insulator's conduction edge over the channel's valence edge is 0.11 eV below the median of 3 series of measurements (whose values span 0.2 eV), and the barrier for holes is 1.13 eV above the median of 5 series of measurements (whose values span 0.5 eV). Nitrogen moves the valence edge, and this design may miss by another amount.", "this_stack": {"electron_barrier_ev": 2.791, "hole_barrier_ev": 3.474, "r2scan_gap_at_one_k_point_ev": 0.028}, "mean_of_all_stacks": {"electron_barrier_ev": 2.432, "hole_barrier_ev": 3.837, "percent_with_a_gap": 60.0}, "partly_crystallised": false, "strongest_bragg_peak_of_the_cations": 0.178, "mean_atom_of_the_channel_faces": {"bonds_to_insulator_anions": 2.125, "bonds_to_insulator_cations": 0.0, "bonds_along_the_face": 0.0, "share_with_under_four_bonds": 0.0}, "largest_force_left_ev_angstrom": 0.064, "quench_ps": 13.8, "structure_from_learned_potential": {"lattice_angstrom": [[10.88, 0.0, 0.0], [0.0, 10.88, 0.0], [0.0, 0.0, 33.411]], "sites_fractional": [["Si", 0.0128, 0.0287, 0.4051], ["Si", 0.2244, 0.2245, 0.3971], ["Si", 0.9865, 0.4753, 0.3969], ["Si", 0.2969, 0.7773, 0.4191], ["Si", 0.4881, 0.0099, 0.4176], ["Si", 0.7854, 0.2652, 0.4025], ["Si", 0.5278, 0.5038, 0.4022], ["Si", 0.7258, 0.7277, 0.4111], ["Si", 0.1263, 0.3715, 0.3581], ["Si", 0.3737, 0.1115, 0.3626], ["Si", 0.1285, 0.8663, 0.375], ["Si", 0.3802, 0.6299, 0.3702], ["Si", 0.6304, 0.3624, 0.3634], ["Si", 0.8799, 0.1233, 0.3604], ["Si", 0.6218, 0.8844, 0.3712], ["Si", 0.8732, 0.6324, 0.3672], ["Si", 0.9995, 0.2489, 0.3209], ["Si", 0.2425, 0.9887, 0.3263], ["Si", 0.0037, 0.7531, 0.3282], ["Si", 0.2563, 0.508, 0.3259], ["Si", 0.4964, 0.2442, 0.3248], ["Si", 0.7461, 0.9956, 0.3259], ["Si", 0.503, 0.7551, 0.3276], ["Si", 0.7515, 0.5012, 0.3256], ["Si", 0.125, 0.125, 0.2849], ["Si", 0.375, 0.375, 0.2849], ["Si", 0.125, 0.625, 0.2849], ["Si", 0.375, 0.875, 0.2849], ["Si", 0.625, 0.125, 0.2849], ["Si", 0.875, 0.375, 0.2849], ["Si", 0.625, 0.625, 0.2849], ["Si", 0.875, 0.875, 0.2849], ["Si", 0.0, 0.0, 0.2442], ["Si", 0.25, 0.25, 0.2442], ["Si", 0.0, 0.5, 0.2442], ["Si", 0.25, 0.75, 0.2442], ["Si", 0.5, 0.0, 0.2442], ["Si", 0.75, 0.25, 0.2442], ["Si", 0.5, 0.5, 0.2442], ["Si", 0.75, 0.75, 0.2442], ["Si", 0.125, 0.375, 0.2035], ["Si", 0.375, 0.125, 0.2035], ["Si", 0.125, 0.875, 0.2035], ["Si", 0.375, 0.625, 0.2035], ["Si", 0.625, 0.375, 0.2035], ["Si", 0.875, 0.125, 0.2035], ["Si", 0.625, 0.875, 0.2035], ["Si", 0.875, 0.625, 0.2035], ["Si", 0.0, 0.25, 0.1628], ["Si", 0.25, 0.0, 0.1628], ["Si", 0.0, 0.75, 0.1628], ["Si", 0.25, 0.5, 0.1628], ["Si", 0.5, 0.25, 0.1628], ["Si", 0.75, 0.0, 0.1628], ["Si", 0.5, 0.75, 0.1628], ["Si", 0.75, 0.5, 0.1628], ["Si", 0.125, 0.125, 0.1221], ["Si", 0.375, 0.375, 0.1221], ["Si", 0.125, 0.625, 0.1221], ["Si", 0.375, 0.875, 0.1221], ["Si", 0.625, 0.125, 0.1221], ["Si", 0.875, 0.375, 0.1221], ["Si", 0.625, 0.625, 0.1221], ["Si", 0.875, 0.875, 0.1221], ["Si", 0.9961, 0.0027, 0.0786], ["Si", 0.2581, 0.2422, 0.0815], ["Si", 0.9955, 0.5012, 0.0822], ["Si", 0.2515, 0.758, 0.0812], ["Si", 0.495, 0.9994, 0.0776], ["Si", 0.7499, 0.2524, 0.079], ["Si", 0.5019, 0.4966, 0.081], ["Si", 0.7454, 0.7545, 0.0805], ["Si", 0.1301, 0.3719, 0.0467], ["Si", 0.3714, 0.1243, 0.0329], ["Si", 0.1298, 0.8816, 0.038], ["Si", 0.3826, 0.6336, 0.0429], ["Si", 0.6308, 0.3831, 0.0373], ["Si", 0.8726, 0.1292, 0.0348], ["Si", 0.6218, 0.8745, 0.0357], ["Si", 0.8689, 0.627, 0.0416], ["Si", 0.028, 0.2498, 0.9998], ["Si", 0.2138, 0.0261, 0.9887], ["Si", 0.0187, 0.7354, 0.0022], ["Si", 0.2301, 0.5241, 0.0105], ["Si", 0.5214, 0.2387, 0.9955], ["Si", 0.7183, 0.0219, 0.9937], ["Si", 0.5274, 0.7167, 0.9955], ["Si", 0.7523, 0.527, 0.9857], ["N", 0.6736, 0.4478, 0.5918], ["Si", 0.6296, 0.3542, 0.6334], ["Si", 0.5714, 0.8255, 0.6185], ["N", 0.6016, 0.2484, 0.8046], ["Ga", 0.916, 0.3136, 0.7857], ["O", 0.7712, 0.2013, 0.4468], ["N", 0.2474, 0.3382, 0.6258], ["Si", 0.2073, 0.5189, 0.89], ["O", 0.4823, 0.3562, 0.6368], ["O", 0.2904, 0.7127, 0.464], ["O", 0.4502, 0.7448, 0.9537], ["Ga", 0.5942, 0.599, 0.8509], ["O", 0.3193, 0.9835, 0.6989], ["Si", 0.0167, 0.9759, 0.8599], ["O", 0.6322, 0.6102, 0.409], ["Si", 0.2022, 0.2292, 0.5915], ["Si", 0.6085, 0.9814, 0.502], ["O", 0.5769, 0.2449, 0.5575], ["N", 0.9585, 0.9791, 0.8162], ["Si", 0.7175, 0.6025, 0.5868], ["O", 0.8757, 0.5715, 0.9574], ["O", 0.0083, 0.6464, 0.6634], ["Si", 0.6489, 0.0708, 0.6453], ["O", 0.325, 0.7234, 0.8209], ["O", 0.9275, 0.0439, 0.5894], ["Si", 0.8648, 0.0221, 0.7801], ["Ga", 0.3016, 0.5033, 0.6193], ["N", 0.0699, 0.5507, 0.9112], ["O", 0.4022, 0.5414, 0.5152], ["Ga", 0.0174, 0.7146, 0.908], ["O", 0.7063, 0.4151, 0.7496], ["Si", 0.5478, 0.7467, 0.7053], ["O", 0.7611, 0.0393, 0.6746], ["O", 0.0851, 0.2764, 0.5619], ["O", 0.6149, 0.1274, 0.982], ["O", 0.3386, 0.4833, 0.6798], ["Si", 0.0718, 0.5283, 0.8124], ["Si", 0.4513, 0.1863, 0.5391], ["N", 0.7537, 0.962, 0.9467], ["O", 0.4933, 0.0462, 0.7467], ["Si", 0.3905, 0.4114, 0.9378], ["O", 0.996, 0.0089, 0.6646], ["Si", 0.8623, 0.6729, 0.6664], ["O", 0.466, 0.2924, 0.9522], ["O", 0.8821, 0.3739, 0.8897], ["Si", 0.8692, 0.8684, 0.9308], ["Si", 0.3939, 0.5845, 0.7125], ["O", 0.4828, 0.52, 0.9204], ["Si", 0.6651, 0.1281, 0.8246], ["O", 0.0219, 0.6506, 0.5622], ["Si", 0.9664, 0.2857, 0.532], ["Si", 0.8764, 0.9574, 0.6889], ["O", 0.4241, 0.8201, 0.6091], ["O", 0.1188, 0.1318, 0.4152], ["O", 0.928, 0.8451, 0.5285], ["O", 0.9591, 0.1634, 0.5031], ["O", 0.0702, 0.51, 0.4354], ["N", 0.6987, 0.1034, 0.8708], ["O", 0.1129, 0.6483, 0.7873], ["Si", 0.358, 0.3262, 0.6652], ["O", 0.8313, 0.1884, 0.9356], ["O", 0.6096, 0.7916, 0.6639], ["O", 0.6369, 0.9598, 0.6095], ["Si", 0.5748, 0.9475, 0.7714], ["O", 0.7351, 0.4, 0.9568], ["N", 0.7519, 0.0433, 0.5082], ["O", 0.0422, 0.4135, 0.7828], ["O", 0.9188, 0.995, 0.8996], ["Si", 0.6852, 0.7205, 0.5011], ["Si", 0.2179, 0.9496, 0.8954], ["N", 0.1031, 0.5993, 0.9903], ["Si", 0.4247, 0.0902, 0.7053], ["O", 0.6403, 0.6269, 0.9795], ["O", 0.7976, 0.3957, 0.8174], ["O", 0.8243, 0.3015, 0.5481], ["Si", 0.92, 0.6984, 0.5304], ["O", 0.2529, 0.8251, 0.7574], ["Si", 0.8419, 0.477, 0.8581], ["O", 0.6348, 0.4226, 0.512], ["O", 0.9251, 0.0114, 0.4448], ["O", 0.8905, 0.9551, 0.7366], ["N", 0.7731, 0.6476, 0.5387], ["O", 0.8534, 0.8188, 0.6727], ["O", 0.6736, 0.2099, 0.6281], ["Si", 0.2843, 0.8469, 0.7108], ["O", 0.118, 0.1407, 0.9807], ["O", 0.5209, 0.0586, 0.6681], ["O", 0.152, 0.1007, 0.6109], ["O", 0.3184, 0.5831, 0.7544], ["O", 0.8599, 0.7697, 0.8947], ["O", 0.1783, 0.5374, 0.5036], ["O", 0.9844, 0.4002, 0.5017], ["Si", 0.6844, 0.5015, 0.7108], ["O", 0.2875, 0.296, 0.4347], ["N", 0.0816, 0.8491, 0.6096], ["N", 0.7051, 0.0135, 0.7902], ["O", 0.1407, 0.0586, 0.8727], ["Si", 0.1099, 0.747, 0.6499], ["N", 0.2083, 0.6641, 0.6197], ["O", 0.3263, 0.1883, 0.5652], ["O", 0.6103, 0.706, 0.5916], ["O", 0.6921, 0.4102, 0.6727], ["Si", 0.4257, 0.2837, 0.4525], ["N", 0.2675, 0.726, 0.549], ["Si", 0.0157, 0.5128, 0.9576], ["O", 0.3755, 0.9048, 0.4238], ["O", 0.2864, 0.3968, 0.9028], ["N", 0.5538, 0.5879, 0.7129], ["Si", 0.6823, 0.3502, 0.5516], ["O", 0.3427, 0.9096, 0.873], ["O", 0.4897, 0.1639, 0.4319], ["Si", 0.433, 0.6621, 0.9138], ["Si", 0.0415, 0.0022, 0.6183], ["Si", 0.4184, 0.8181, 0.843], ["Si", 0.853, 0.3331, 0.9359], ["O", 0.4953, 0.8942, 0.8098], ["Si", 0.6505, 0.3851, 0.7951], ["Si", 0.2526, 0.6945, 0.7803], ["O", 0.1572, 0.8148, 0.6885], ["O", 0.7573, 0.7553, 0.4588], ["Si", 0.1354, 0.7333, 0.5782], ["N", 0.4938, 0.4276, 0.4464], ["N", 0.3709, 0.2298, 0.7009], ["Si", 0.5253, 0.4997, 0.4912], ["O", 0.2407, 0.9695, 0.943], ["O", 0.8865, 0.1697, 0.7671], ["N", 0.9864, 0.3573, 0.9633], ["O", 0.9491, 0.5606, 0.8382], ["O", 0.5737, 0.507, 0.8076], ["O", 0.5794, 0.6347, 0.4837], ["O", 0.6003, 0.8299, 0.7415], ["Si", 0.0478, 0.5197, 0.4829], ["O", 0.3106, 0.4617, 0.9746], ["N", 0.5062, 0.7235, 0.8727], ["O", 0.8804, 0.3781, 0.4107], ["O", 0.7311, 0.5542, 0.8748], ["O", 0.9644, 0.6413, 0.4879], ["O", 0.1849, 0.4988, 0.8423], ["O", 0.4176, 0.2688, 0.5001], ["O", 0.6219, 0.8425, 0.5199], ["O", 0.289, 0.6422, 0.9014], ["Si", 0.85, 0.1063, 0.4745], ["Ga", 0.8558, 0.9814, 0.5473], ["Si", 0.3557, 0.6937, 0.5936], ["N", 0.3914, 0.7383, 0.6976], ["Si", 0.2879, 0.6358, 0.5069], ["O", 0.1029, 0.8494, 0.8807], ["O", 0.8127, 0.6322, 0.6225], ["N", 0.9853, 0.8092, 0.958], ["Si", 0.7814, 0.0742, 0.9094], ["O", 0.4943, 0.0499, 0.5243], ["O", 0.58, 0.9687, 0.4546], ["O", 0.7968, 0.5989, 0.7025]]}, "structure_after_r2scan": {"lattice_angstrom": [[10.88, 0.0, 0.0], [0.0, 10.88, 0.0], [0.0, 0.0, 33.411]], "sites_fractional": [["Si", 0.0097, 0.0303, 0.4072], ["Si", 0.2192, 0.2253, 0.4001], ["Si", 0.9836, 0.4746, 0.3992], ["Si", 0.2929, 0.78, 0.42], ["Si", 0.4837, 0.0122, 0.4197], ["Si", 0.7831, 0.2672, 0.4039], ["Si", 0.5253, 0.5058, 0.404], ["Si", 0.7233, 0.7271, 0.4132], ["Si", 0.1248, 0.3724, 0.3597], ["Si", 0.3696, 0.1157, 0.3635], ["Si", 0.1254, 0.8677, 0.3765], ["Si", 0.3781, 0.6317, 0.3718], ["Si", 0.6278, 0.364, 0.365], ["Si", 0.8783, 0.1249, 0.3619], ["Si", 0.6205, 0.8849, 0.3721], ["Si", 0.8721, 0.6322, 0.3681], ["Si", 0.9993, 0.2487, 0.3219], ["Si", 0.2419, 0.9887, 0.3272], ["Si", 0.0031, 0.7529, 0.3287], ["Si", 0.2559, 0.5078, 0.3267], ["Si", 0.4964, 0.2447, 0.3254], ["Si", 0.7459, 0.9963, 0.3266], ["Si", 0.502, 0.7546, 0.3284], ["Si", 0.7504, 0.5005, 0.3263], ["Si", 0.125, 0.125, 0.2849], ["Si", 0.375, 0.375, 0.2849], ["Si", 0.125, 0.625, 0.2849], ["Si", 0.375, 0.875, 0.2849], ["Si", 0.625, 0.125, 0.2849], ["Si", 0.875, 0.375, 0.2849], ["Si", 0.625, 0.625, 0.2849], ["Si", 0.875, 0.875, 0.2849], ["Si", 0.0, 0.0, 0.2442], ["Si", 0.25, 0.25, 0.2442], ["Si", 0.0, 0.5, 0.2442], ["Si", 0.25, 0.75, 0.2442], ["Si", 0.5, 0.0, 0.2442], ["Si", 0.75, 0.25, 0.2442], ["Si", 0.5, 0.5, 0.2442], ["Si", 0.75, 0.75, 0.2442], ["Si", 0.125, 0.375, 0.2035], ["Si", 0.375, 0.125, 0.2035], ["Si", 0.125, 0.875, 0.2035], ["Si", 0.375, 0.625, 0.2035], ["Si", 0.625, 0.375, 0.2035], ["Si", 0.875, 0.125, 0.2035], ["Si", 0.625, 0.875, 0.2035], ["Si", 0.875, 0.625, 0.2035], ["Si", 0.0, 0.25, 0.1628], ["Si", 0.25, 0.0, 0.1628], ["Si", 0.0, 0.75, 0.1628], ["Si", 0.25, 0.5, 0.1628], ["Si", 0.5, 0.25, 0.1628], ["Si", 0.75, 0.0, 0.1628], ["Si", 0.5, 0.75, 0.1628], ["Si", 0.75, 0.5, 0.1628], ["Si", 0.125, 0.125, 0.1221], ["Si", 0.375, 0.375, 0.1221], ["Si", 0.125, 0.625, 0.1221], ["Si", 0.375, 0.875, 0.1221], ["Si", 0.625, 0.125, 0.1221], ["Si", 0.875, 0.375, 0.1221], ["Si", 0.625, 0.625, 0.1221], ["Si", 0.875, 0.875, 0.1221], ["Si", 0.9966, 0.0028, 0.0792], ["Si", 0.2582, 0.2415, 0.0821], ["Si", 0.9961, 0.5008, 0.083], ["Si", 0.2513, 0.7588, 0.082], ["Si", 0.4947, 0.9998, 0.0782], ["Si", 0.7501, 0.2521, 0.0797], ["Si", 0.5017, 0.4977, 0.0818], ["Si", 0.7453, 0.7537, 0.0814], ["Si", 0.1305, 0.3718, 0.048], ["Si", 0.3714, 0.1243, 0.0337], ["Si", 0.1297, 0.8813, 0.039], ["Si", 0.3821, 0.6347, 0.0445], ["Si", 0.6298, 0.3828, 0.0388], ["Si", 0.8736, 0.13, 0.0359], ["Si", 0.6222, 0.8743, 0.0372], ["Si", 0.8707, 0.6275, 0.0432], ["Si", 0.0278, 0.2498, 0.0017], ["Si", 0.2137, 0.0259, 0.991], ["Si", 0.0189, 0.7341, 0.0039], ["Si", 0.232, 0.5229, 0.0125], ["Si", 0.5219, 0.2391, 0.9974], ["Si", 0.7201, 0.0223, 0.9962], ["Si", 0.5282, 0.7163, 0.998], ["Si", 0.7528, 0.5238, 0.9892], ["N", 0.6702, 0.4506, 0.594], ["Si", 0.6258, 0.3575, 0.6351], ["Si", 0.5669, 0.8288, 0.6201], ["N", 0.6026, 0.2539, 0.8089], ["Ga", 0.9134, 0.3214, 0.785], ["O", 0.7645, 0.2026, 0.448], ["N", 0.2424, 0.342, 0.6273], ["Si", 0.2084, 0.5206, 0.8923], ["O", 0.4783, 0.3587, 0.6388], ["O", 0.285, 0.7157, 0.4653], ["O", 0.4519, 0.7446, 0.9562], ["Ga", 0.5952, 0.6042, 0.8528], ["O", 0.3157, 0.9882, 0.7017], ["Si", 0.0155, 0.9792, 0.8615], ["O", 0.6314, 0.6088, 0.413], ["Si", 0.1965, 0.232, 0.5929], ["Si", 0.6046, 0.9844, 0.5037], ["O", 0.5707, 0.2489, 0.5603], ["N", 0.9532, 0.9868, 0.8185], ["Si", 0.7142, 0.6052, 0.5886], ["O", 0.8753, 0.5706, 0.9605], ["O", 0.0051, 0.6502, 0.666], ["Si", 0.6438, 0.0748, 0.6471], ["O", 0.3274, 0.7247, 0.8223], ["O", 0.92, 0.0469, 0.5918], ["Si", 0.8611, 0.0273, 0.7815], ["Ga", 0.2972, 0.5049, 0.6186], ["N", 0.0715, 0.5524, 0.9141], ["O", 0.3961, 0.5445, 0.5173], ["Ga", 0.0151, 0.714, 0.9091], ["O", 0.7052, 0.4206, 0.7517], ["Si", 0.5427, 0.7516, 0.707], ["O", 0.754, 0.0418, 0.6773], ["O", 0.0789, 0.2785, 0.5638], ["O", 0.6176, 0.1288, 0.9854], ["O", 0.3341, 0.4874, 0.6809], ["Si", 0.073, 0.5311, 0.8148], ["Si", 0.4466, 0.189, 0.541], ["N", 0.7547, 0.9625, 0.9492], ["O", 0.4896, 0.0534, 0.7488], ["Si", 0.3939, 0.4135, 0.9398], ["O", 0.9904, 0.0135, 0.6666], ["Si", 0.859, 0.6763, 0.6683], ["O", 0.4685, 0.2933, 0.9542], ["O", 0.8799, 0.3753, 0.8917], ["Si", 0.8694, 0.8688, 0.9328], ["Si", 0.3897, 0.5881, 0.7134], ["O", 0.4857, 0.5225, 0.9227], ["Si", 0.6644, 0.1309, 0.8272], ["O", 0.0163, 0.6541, 0.565], ["Si", 0.9604, 0.2895, 0.5336], ["Si", 0.8711, 0.9611, 0.6906], ["O", 0.4189, 0.823, 0.6108], ["O", 0.116, 0.1319, 0.4188], ["O", 0.9252, 0.849, 0.5318], ["O", 0.9534, 0.1686, 0.5044], ["O", 0.0661, 0.5111, 0.4378], ["N", 0.6942, 0.1027, 0.8736], ["O", 0.1131, 0.6529, 0.7907], ["Si", 0.3533, 0.3305, 0.6666], ["O", 0.8305, 0.1882, 0.9375], ["O", 0.6043, 0.7976, 0.6658], ["O", 0.6311, 0.9638, 0.6117], ["Si", 0.5708, 0.9536, 0.773], ["O", 0.7353, 0.3985, 0.9596], ["N", 0.7471, 0.0483, 0.51], ["O", 0.0426, 0.417, 0.7852], ["O", 0.9181, 0.9956, 0.9016], ["Si", 0.6808, 0.7239, 0.503], ["Si", 0.2154, 0.9501, 0.8974], ["N", 0.103, 0.5969, 0.9934], ["Si", 0.4197, 0.0965, 0.7072], ["O", 0.6413, 0.6256, 0.9836], ["O", 0.7979, 0.4004, 0.8189], ["O", 0.8186, 0.3032, 0.5507], ["Si", 0.916, 0.7021, 0.5324], ["O", 0.251, 0.8289, 0.7595], ["Si", 0.8413, 0.4789, 0.8598], ["O", 0.6287, 0.4272, 0.5144], ["O", 0.9217, 0.0131, 0.447], ["O", 0.8861, 0.9594, 0.7384], ["N", 0.7692, 0.6512, 0.5408], ["O", 0.8487, 0.822, 0.6749], ["O", 0.6709, 0.2137, 0.6306], ["Si", 0.2799, 0.8512, 0.7125], ["O", 0.1178, 0.1405, 0.9833], ["O", 0.5159, 0.0659, 0.6702], ["O", 0.1462, 0.1051, 0.6133], ["O", 0.3152, 0.5859, 0.7556], ["O", 0.8576, 0.7699, 0.8969], ["O", 0.1725, 0.5416, 0.5064], ["O", 0.9768, 0.4081, 0.5052], ["Si", 0.6805, 0.506, 0.7124], ["O", 0.2825, 0.2965, 0.4376], ["N", 0.0786, 0.8543, 0.612], ["N", 0.7018, 0.0171, 0.7925], ["O", 0.139, 0.0605, 0.8754], ["Si", 0.1058, 0.751, 0.6519], ["N", 0.204, 0.6677, 0.6216], ["O", 0.3218, 0.1899, 0.5675], ["O", 0.6061, 0.708, 0.5942], ["O", 0.6856, 0.4123, 0.6751], ["Si", 0.4214, 0.2864, 0.4547], ["N", 0.262, 0.7305, 0.5505], ["Si", 0.015, 0.5122, 0.9597], ["O", 0.3703, 0.9081, 0.4262], ["O", 0.2868, 0.399, 0.906], ["N", 0.5498, 0.5927, 0.715], ["Si", 0.6768, 0.3532, 0.5534], ["O", 0.3404, 0.9096, 0.8754], ["O", 0.4836, 0.1633, 0.4359], ["Si", 0.4349, 0.6643, 0.9155], ["Si", 0.0353, 0.0068, 0.6201], ["Si", 0.418, 0.8215, 0.8447], ["Si", 0.852, 0.3329, 0.9376], ["O", 0.4923, 0.9025, 0.8122], ["Si", 0.6502, 0.3895, 0.7971], ["Si", 0.2524, 0.6976, 0.7819], ["O", 0.152, 0.8182, 0.6908], ["O", 0.7533, 0.7585, 0.4607], ["Si", 0.1293, 0.7388, 0.58], ["N", 0.4888, 0.4301, 0.4484], ["N", 0.3637, 0.2361, 0.7034], ["Si", 0.5194, 0.5035, 0.493], ["O", 0.2384, 0.9687, 0.9451], ["O", 0.88, 0.1753, 0.7697], ["N", 0.9853, 0.3567, 0.9654], ["O", 0.9512, 0.562, 0.8415], ["O", 0.5739, 0.5112, 0.8099], ["O", 0.5721, 0.64, 0.4867], ["O", 0.5941, 0.8346, 0.7435], ["Si", 0.0429, 0.5239, 0.485], ["O", 0.3183, 0.4615, 0.978], ["N", 0.5069, 0.7283, 0.8749], ["O", 0.8784, 0.3789, 0.4145], ["O", 0.7309, 0.5559, 0.8769], ["O", 0.9619, 0.6472, 0.4899], ["O", 0.1858, 0.5009, 0.8448], ["O", 0.4136, 0.2736, 0.5026], ["O", 0.6203, 0.8466, 0.5226], ["O", 0.2905, 0.6436, 0.9041], ["Si", 0.8449, 0.1093, 0.4757], ["Ga", 0.8509, 0.9863, 0.5487], ["Si", 0.3479, 0.6995, 0.5948], ["N", 0.3865, 0.7424, 0.6995], ["Si", 0.2827, 0.6396, 0.5081], ["O", 0.1001, 0.8507, 0.8823], ["O", 0.8081, 0.635, 0.6247], ["N", 0.9846, 0.8082, 0.9601], ["Si", 0.7805, 0.0738, 0.9114], ["O", 0.4907, 0.0526, 0.5266], ["O", 0.575, 0.9679, 0.4568], ["O", 0.7935, 0.6025, 0.7046]]}, "definitions": "The barrier for holes is the channel's valence edge less the insulator's, and that for electrons is the insulator's conduction edge less the channel's. By our own rule, the glass's valence edge passes over one filled level for every 20 anions, which in oxides usually puts it 0.2 to 0.7 eV under the highest, and with nitrogen can put it further. Its conduction edge passes over up to as many empty levels that are spread over fewer than ten atoms.", "run_times": ["r²SCAN and HSE06 on the channel's crystal in our DFT code (8 atoms): 26 s on 16 vCPUs (Intel Xeon).", "melt, quench and vibrations of the glass with PET-MAD, 6 runs (119 atoms): 2,761 to 3,071 s each on 4 vCPUs (AMD EPYC).", "r²SCAN relaxation of the glass in our DFT code, 5 runs (119 atoms): 201 to 391 s each on 16 vCPUs (Intel Xeon).", "levels of the glass in our DFT code, once with HSE06 and twice with dielectric-dependent PBE0, 5 runs (119 atoms): 186 to 902 s each on 16 vCPUs (AMD EPYC, Intel Xeon).", "r²SCAN relaxation of the glass in our DFT code, with no result: 1,004 s on 16 vCPUs (Intel Xeon).", "melt and quench of the insulator on the channel with PET-MAD, 10 runs (241 atoms): 746 to 1,467 s each on 16 vCPUs (AMD EPYC, Intel Xeon).", "r²SCAN relaxation of the stack in our DFT code, 10 runs (241 atoms): 98 to 322 s each on 16 vCPUs (AMD EPYC, Intel Xeon)."]}